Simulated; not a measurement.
{"formula": "BaAu2GeTe2Se2", "space_group": "C2", "property": "orbital make-up of the electronic states", "method": {"name": "r²SCAN+rVV10, with Löwdin's projections of the states", "program": "our DFT code", "known_error": "In our tests on 61 crystals, our DFT code and VASP agreed within 0.05 eV on a centre and 1 point on a share nine times in ten, but another choice of orbitals often changes a share by 10 to 60% of itself, and typically moves a centre by 0.1 eV, or by 0.3 for an early metal's d and 0.7 for a metal's p."}, "notes": ["Our DFT code projects the states on free atoms' orbitals, made orthogonal by Löwdin's method, and our own script averages over energy, so counts and shares are approximate.", "A shell's centre is the mean energy of the middle 80% of its filled states, over all its element's atoms, and its marks are the means around their 10% and 90% points. Its count includes its share of the bonds, so a formally empty shell has one too.", "The shares of the highest filled and the lowest empty state are means over any states that are degenerate with them. Those within 0.3 eV can differ, since a flatter band nearby can outweigh that state.", "The rest of the states lies in shells that aren't named, such as most elements' outer s, or in no orbital, as between the atoms. Most metals' empty p shells aren't projected on, so their neighbours' counts and shares take in part of that weight.", "The empty d shell of Ba is projected on for the shares, and not for the counts.", "The d shell of Ba is wide enough to take in part of the neighbours' states, so its weight in the filled states can be too high.", "These states are calculated without spin–orbit coupling, which would split Au 5d, Ba 5p, Se 4p and Te 5p.", "The remaining notes are on the crystal's structure and ground state.", "Without spin–orbit coupling, a narrow gap in r²SCAN+rVV10 of a compound of Sb, Te, Hg or Tl can be too wide as well as too narrow."], "structure": {"cell": {"a": 10.39, "b": 8.583, "c": 6.995, "beta": 129.26}, "sites": [["Ba", "2a", 0, 0, 0], ["Au", "2b", 0, 0.3352, 0.5], ["Au", "2b", 0, 0.6757, 0.5], ["Ge", "2a", 0, 0.4833, 0], ["Te", "4c", 0.193, 0.6616, 0.3841], ["Se", "4c", 0.1696, 0.3262, 0.9554]], "relaxed_in": "r²SCAN+rVV10", "starting_structure": "a calculated one from the Open Quantum Materials Database"}, "values": {"filled_shells": {"Ba 5p": {"electrons_per_atom": 6.0, "centre_eV": -13.73, "lower_mark_eV": -14.1, "upper_mark_eV": -13.2}, "Au 5d": {"electrons_per_atom": 9.7, "centre_eV": -3.68, "lower_mark_eV": -5.1, "upper_mark_eV": -2.0}, "Ge 4s": {"electrons_per_atom": 1.4, "centre_eV": -9.85, "lower_mark_eV": -14.4, "upper_mark_eV": -6.2}, "Ge 4p": {"electrons_per_atom": 2.3, "centre_eV": null, "lower_mark_eV": null, "upper_mark_eV": -2.3}, "Te 5s": {"electrons_per_atom": 1.8, "centre_eV": -11.43, "lower_mark_eV": -12.4, "upper_mark_eV": -6.3}, "Te 5p": {"electrons_per_atom": 4.5, "centre_eV": -2.9, "lower_mark_eV": -5.8, "upper_mark_eV": -1.1}, "Se 4p": {"electrons_per_atom": 4.7, "centre_eV": -3.21, "lower_mark_eV": -6.1, "upper_mark_eV": -1.4}}, "shares_within_0.3_eV_of_the_valence_band_top_percent": {"Se 4p": 23, "Au 5d": 23, "Te 5p": 20, "Ge 4s": 3, "Ba 5d": 2, "Ge 4p": 2, "Te 5s": 2, "the rest": 24}, "shares_within_0.3_eV_of_the_conduction_band_bottom_percent": {"Te 5p": 26, "Se 4p": 20, "Ge 4s": 20, "Ba 5d": 12, "Au 5d": 7, "Ge 4p": 2, "Te 5s": 1, "the rest": 11}, "shares_of_the_highest_filled_state_percent": {"Se 4p": 25, "Te 5p": 21, "Au 5d": 21, "Ge 4s": 5, "Ba 5d": 3, "Ge 4p": 1, "Te 5s": 1, "the rest": 23}, "shares_of_the_lowest_empty_state_percent": {"Te 5p": 24, "Se 4p": 19, "Ge 4s": 18, "Ba 5d": 14, "Au 5d": 10, "Ge 4p": 1, "Te 5s": 1, "the rest": 14}}, "ground_state": {"method": "r²SCAN+rVV10", "program": "our DFT code", "energy_above_hull_meV_per_atom": 83, "magnetic_order": "none"}, "notes_on_the_results": {"notes": ["Part of Ge 4p lies far down, among the s bands, which pull its lower mark down to −12.8 eV, and can pull its centre too, which comes out at −5.60 eV, so neither is given as a value.", "Energies are from the valence-band top, and states are counted down to −12 eV, or −17 for Ba 5p, Ge 4s, Ge 4p, Te 5s, Te 5p and Se 4p. A shell may have gaps between its marks, so its centre is a mean and needn't be a level. Weight in a distant band can pull a mark far out, and the centre too.", "The highest energy at which Ba 5p holds most of the states is −13.49 eV, with no empty range between that and the next filled states."]}, "run_times": {"this_property": ["Our DFT code, r²SCAN+rVV10 single point with density of states, 2 runs (8 atoms, 6×6×6 k-mesh, 10×10×10 k-mesh for the density of states): 78 to 95 s each on 16 vCPUs (AMD EPYC).", "Of these, the runs added for the analysis of the shells (methods run: r²SCAN+rVV10) used 25 vCPU-minutes.", "Of these, the runs added for the analysis of the band edges (methods run: r²SCAN+rVV10) used 21 vCPU-minutes.", "A calculation may also rest on runs that weren't added for it."]}}